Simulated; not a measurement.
{"formula": "Y2Pt9In", "space_group": "P4/mmm", "property": "electric field gradients and quadrupole couplings", "method": {"name": "r²SCAN", "program": "dft", "known_error": "These runs use's own PAW data, which differ from the ground state's."}, "notes": ["The gradients are for atoms at rest. Vzz is the tensor's principal value of largest size. A coupling is the size of eQVzz/h, for the isotope's tabulated quadrupole moment Q (Stone, IAEA, INDC(NDS)-0833, 2021). A site's number counts its element's sites in the structure's order.", "Spin–orbit coupling is left out, which can move the gradients at and beside Pt and In. In our tests it moved some heavy elements' by next to nothing, and Bi's in Bi₂Se₃ by over half."], "caution": "Some of these results are doubtful; see the notes after them.", "structure": {"cell": {"a": 4.076, "c": 12.174}, "sites": [["Y", "2g", 0, 0, 0.3311], ["Pt", "1c", 0.5, 0.5, 0], ["Pt", "2e", 0, 0.5, 0.5], ["Pt", "2h", 0.5, 0.5, 0.33], ["Pt", "4i", 0, 0.5, 0.1614], ["In", "1a", 0, 0, 0]], "relaxed_in": "r²SCAN", "starting_structure": "a calculated one from the Alexandria database"}, "values": {"sites": {"Y": {"Vzz_1e21_V_per_m2": null}, "Pt1": {"Vzz_1e21_V_per_m2": -4.66, "asymmetry": 0.0, "Vzz_axis": "along c"}, "Pt2": {"Vzz_1e21_V_per_m2": -9.71, "asymmetry": 0.18, "Vzz_axis": "at right angles to c"}, "Pt3": {"Vzz_1e21_V_per_m2": -12.5, "asymmetry": 0.0, "Vzz_axis": "along c"}, "Pt4": {"Vzz_1e21_V_per_m2": -8.42, "asymmetry": 0.08, "Vzz_axis": "at right angles to c"}, "In": {"Vzz_1e21_V_per_m2": -0.74, "asymmetry": 0.0, "isotope": "115In", "quadrupole_coupling_size_MHz": 13.8, "highest_NQR_line_MHz": 2.31}}}, "ground_state": {"method": "r²SCAN", "program": "dft", "energy_above_hull_meV_per_atom": 4, "magnetic_order": "none"}, "notes_on_the_results": {"notes": ["In 10²¹ V/m², Vzz comes out as −0.06 (asymmetry 0.00) at Y. That isn't given as a value, since it changes much with the k-points.", "By Löwdin's projections in the DFT code, Pt2's d orbitals hold 9.01 electrons, and dxy + dx²−y² − (dxz + dyz)/2 − dz² is +0.06, with z along the axis of Vzz; Pt3's d orbitals hold 9.01 electrons, and dxy + dx²−y² − (dxz + dyz)/2 − dz² is +0.06, with z along the axis of Vzz; Pt4's d orbitals hold 9.02 electrons, and dxy + dx²−y² − (dxz + dyz)/2 − dz² is +0.07, with z along the axis of Vzz. These counts move charge from anions to cations, so they compare only between sites with like neighbours, and to about 0.03 electron. A positive imbalance makes Vzz more positive, but uneven p orbitals, which aren't counted, often outweigh it.", "The gradient at Pt1, Pt2, Pt3 and Pt4 is what is left of large parts that cancel.", "At In, a coarser mesh of k-points may change the gradient by up to a quarter, or by 0.04 × 10²¹ V/m² where it is small.", "We haven't compared a gradient at Pt1, Pt2, Pt3 and Pt4 with measurement, so the known error doesn't cover it."]}, "run_times": {"this_property": ["r²SCAN single point with electric field gradients (12 atoms, 968 k-points): 2.0 min on 4 vCPUs (Intel Xeon).", "r²SCAN single point with electric field gradients on a coarser k-mesh as a check (12 atoms, 432 k-points): 50 s on 4 vCPUs (Intel Xeon).", "r²SCAN single point (12 atoms, 432 k-points): 32 s on 4 vCPUs (AMD EPYC).", "Together these used 14 vCPU-minutes."]}}